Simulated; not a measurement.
{"formula": "CsCuSe4", "space_group": "P2_12_12_1", "property": "band gap", "method": {"name": "HSE06, without phonons or spin–orbit coupling, but for the values that name the coupling", "program": "dft", "known_error": "In our tests on 80 compounds of Cu or Ag, HSE06 missed the measured gap by 0.35 eV on average, and was usually too narrow."}, "notes": ["Coordinates of k are in the reciprocal axes of the conventional cell."], "values": {"band_gap_eV": 1.92, "gap_type": "indirect", "valence_top_at": "Γ", "conduction_bottom_at": "zone-boundary point k = (0.5, 0, 0)", "least_direct_gap_eV": 2.0, "least_direct_gap_at": "zone-boundary point k = (0.5, 0.5, 0)", "band_gap_with_spin_orbit_eV": 1.9}, "structure": {"cell": {"a": 5.525, "b": 8.957, "c": 13.883}, "sites": [["Cs", "4a", 0.1735, 0.0575, 0.3298], ["Cu", "4a", 0.0332, 0.1366, 0.0614], ["Se", "4a", 0.0856, 0.5853, 0.9338], ["Se", "4a", 0.1387, 0.6984, 0.5946], ["Se", "4a", 0.165, 0.8841, 0.0911], ["Se", "4a", 0.1625, 0.3639, 0.8401]], "relaxed_in": "r²SCAN+rVV10", "starting_structure": "a calculated one from the Materials Project"}, "ground_state": {"method": "r²SCAN+rVV10", "program": "dft", "energy_above_hull_meV_per_atom": 0, "band_gap_eV": 1.3, "magnetic_order": "none"}, "notes_on_the_results": {"notes": ["The gap with spin–orbit coupling is HSE06's, less the 0.02 eV that the coupling takes from the gap in r²SCAN on this structure."]}, "run_times": {"this_property": ["HSE06 single point with band energies (24 atoms, 16 k-points, bands at 5 k-points): 50 s on 32 vCPUs (AMD EPYC).", "r²SCAN single point (24 atoms, 16 k-points): 16 s on 4 vCPUs (AMD EPYC).", "r²SCAN single point (24 atoms, 60 k-points): 27 s on 16 vCPUs (AMD EPYC).", "r²SCAN single point with band energies, 2 runs (24 atoms, 16 k-points): 36 s (bands at 16 k-points) and 41 s (bands at 47 k-points) on 16 vCPUs.", "r²SCAN+SOC single point with band energies (24 atoms, 16 k-points, with a search for the band edges over many further k-points): 5.1 min on 16 vCPUs (AMD EPYC).", "Together these used 2.3 vCPU-hours.", "Of these, the runs added for a study of the band edges with spin–orbit coupling (methods run: r²SCAN, r²SCAN+SOC) used 1.8 vCPU-hours.", "A calculation may also rest on runs that weren't added for it."]}}